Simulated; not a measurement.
{"formula": "CaAu2In", "space_group": "P6_3/mmc", "property": "Mössbauer parameters", "of": {"nucleus": "197Au"}, "method": {"name": "r²SCAN", "program": "dft", "known_error": "Those of linear gold(I) were 11 to 38% too small, and those of square-planar gold(III) up to 1.9 mm/s off, most of all where the measured one is near zero."}, "notes": ["Spin–orbit coupling is left out, which can move the gradients at and beside Au and In. In our tests it moved some heavy elements' by next to nothing, and Bi's in Bi₂Se₃ by over half.", "The line was fitted to shifts from −1.47 to +2.45 mm/s, so one outside that range may be further off."], "caution": "The crystal's structure or ground state is in some doubt; see the notes after the results.", "structure": {"cell": {"a": 4.73, "c": 9.171}, "sites": [["Ca", "2c", "1/3", "2/3", 0.25], ["Au", "4f", "1/3", "2/3", 0.5905], ["In", "2a", 0, 0, 0]], "relaxed_in": "r²SCAN", "starting_structure": "a calculated one from the Open Quantum Materials Database"}, "values": {"sites": {"Au": {"isomer_shift_mm_per_s": null, "quadrupole_splitting_mm_per_s": -0.27, "Vzz_1e21_V_per_m2": -2.52, "asymmetry": 0, "Vzz_axis": "along c (along its bonds to Au and Ca)"}}}, "ground_state": {"method": "r²SCAN", "program": "dft", "energy_above_hull_meV_per_atom": 1, "magnetic_order": "none"}, "notes_on_the_results": {"notes": ["The parameters are for atoms at rest. Velocities are for the γ ray of 77.3 keV. The splitting has the sign of eQVzz, for the ground level's tabulated quadrupole moment Q of +547 mb (Stone, IAEA, INDC(NDS)-0833, 2021).", "At Au the isomer shift comes out as +3.68 mm/s.", "At Au, a coarser mesh of k-points changes the quadrupole splitting by 0.04 mm/s.", "By Löwdin's projections in the DFT code, Au's d orbitals hold 9.68 electrons, and dxy + dx²−y² − (dxz + dyz)/2 − dz² is −0.03, with z along the axis of Vzz. These counts move charge from anions to cations, so they compare only between sites with like neighbours, and to about 0.03 electron. A positive imbalance makes Vzz more positive, but uneven p orbitals, which aren't counted, often outweigh it.", "The isomer shift is against a source in Pt, from the density at the nucleus by a straight line that is fitted to the measured shifts of 12 sites. It misses those by nearly a fifth of their range, so the shift isn't given as a value.", "The remaining notes are on the crystal's structure and ground state.", "Learned potentials relaxed some other structures of this formula and put them higher, and DFT didn't calculate them, so one may still be lower."]}, "run_times": {"this_property": ["r²SCAN single point with electric field gradients (8 atoms, 2,601 k-points): 73 s on 4 vCPUs (Intel Xeon).", "r²SCAN single point with electric field gradients on a coarser k-mesh as a check (8 atoms, 1,372 k-points): 46 s on 4 vCPUs (Intel Xeon).", "r²SCAN single point (8 atoms, 726 k-points): 24 s on 4 vCPUs (AMD EPYC).", "Together these used 9.5 vCPU-minutes."]}}